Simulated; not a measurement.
{"material": "amorphous Ga₁₀Te₅₅S₃₅", "family": "selector and phase-change alloys", "design": {"base": "Te", "second": "S", "second_percent": 35, "third": "Ga", "third_percent": 10, "fourth": null, "fourth_percent": 0}, "nominal_atomic_percent": {"Ga": 10.0, "S": 35.0, "Te": 55.0}, "method": "One cell of this glass. A learned potential (a NEP) made a melt of about 100 atoms at 1400 K. The DFT code then cooled it on r²SCAN+rVV10's own forces, from 1200 to 300 K at 14 K/ps under 0.3 GPa, at Γ, with large-core PAW datasets, a cutoff of 300 eV, a smearing of 0.15 eV, steps of 7 fs and a loose convergence of the electrons. It then relaxed the atoms and the volume at 0 K, with its usual datasets. One cell's values scatter about the glass's. The load was chosen to bring six trial glasses near their measured densities when a learned potential cooled them. So fast a quench leaves more disorder than a real glass has, and the composition may really crystallise or unmix. The DFT code calculated the cells in r²SCAN+rVV10 at Γ, without spin. A cell counts as relaxed if no force is over 0.15 eV/Å. A learned potential proposes how the ions follow a strain or a field, and directions in which it slides are pinned. That can leave one cell's modulus a fifth too high. The moduli are Voigt's averages, an upper bound. Neighbours are counted within 0.4 Å of the sum of their covalent radii but not across four-membered rings, and their means are over the atoms. The mean bond length averages each kind of bond's median. The formation energy is from the elements' crystals, in the same build and at the same cutoff but on their own k-meshes, with no correction. The electrons' responses are plain r²SCAN's. ε∞ and the Born charges are by perturbation theory, on a shifted 2×2×2 mesh. The spectrum is the DFT code's, of independent electrons on a 2×2×2 mesh, with the empty bands raised by HSE06's shift. Tauc's line is fitted where α is 100,000 to 400,000 per cm. The index is at 1550 nm, from that spectrum alone. The index leaves out the defects' absorption, below the Tauc gap or under 0.25 eV in r²SCAN. From that cut up to the foot of the range of Tauc's fit, or to 0.2 eV above the cut if that is higher, ε₂ is capped by a curve of Tauc's form, (1 − cut/E)², which is scaled to meet the spectrum there, so that ε₂ falls to zero with no step. That shape is a choice. The cut, and the share of ε₂ that the cap keeps, are the whole glass's. A nearly gapless cell's index can be a fifth from the others'. In plain r²SCAN this cell's gap is 0.56 eV at Γ, but 0.50 eV on the spectrum's mesh, so a gap at Γ overstates its band gap.", "check_against_measurements": "None of these values has been checked against measurements.", "atoms_in_the_cell": {"Ga": 10, "S": 35, "Te": 55}, "density_g_per_cm3": 4.677, "youngs_modulus_gpa": null, "mean_coordination": 2.46, "mean_bond_length_angstrom": 2.535, "formation_energy_ev_per_atom": -0.08, "static_dielectric_constant": 18.692, "refractive_index": 3.729, "tauc_gap_ev": null, "bulk_modulus_gpa": null, "shear_modulus_gpa": null, "electronic_dielectric_constant": 12.3, "hse06_gap_between_levels_at_gamma_ev": 0.836, "failures": [], "structure_relaxed_by_dft": {"cubic_cell_side_angstrom": 14.64, "positions_angstrom": {"Ga": [[14.319, 2.941, 10.36], [1.236, 14.486, 9.894], [1.949, 2.319, 7.694], [5.887, 8.074, 0.933], [9.81, 13.081, 8.905], [3.955, 12.97, 11.793], [12.646, 14.282, 7.509], [4.741, 10.365, 13.139], [12.42, 14.578, 11.095], [3.941, 5.909, 0.504]], "S": [[2.45, 0.175, 8.086], [10.519, 13.368, 11.061], [6.938, 8.949, 2.785], [6.592, 9.319, 13.829], [9.993, 9.789, 11.504], [2.539, 4.593, 1.73], [3.749, 13.042, 5.34], [1.485, 10.199, 0.867], [8.127, 11.562, 8.9], [2.268, 2.596, 5.454], [14.101, 14.628, 5.798], [5.777, 0.738, 3.881], [14.569, 5.093, 11.039], [6.834, 8.317, 5.925], [4.219, 12.457, 13.959], [13.393, 13.775, 12.99], [3.633, 8.018, 1.257], [3.369, 0.879, 1.216], [3.364, 3.597, 9.066], [14.436, 2.945, 8.125], [9.545, 10.766, 0.838], [1.832, 12.593, 11.068], [5.342, 4.015, 5.237], [9.638, 11.061, 2.861], [6.183, 5.77, 0.784], [11.74, 7.094, 9.565], [0.465, 11.825, 0.402], [11.154, 12.659, 7.174], [5.426, 11.334, 11.019], [13.815, 0.256, 1.512], [12.215, 2.191, 11.06], [13.742, 13.686, 9.429], [6.157, 7.58, 4.153], [2.823, 9.315, 12.574], [1.223, 1.586, 11.359]], "Te": [[9.836, 14.53, 14.43], [8.848, 5.221, 3.02], [13.184, 9.697, 7.645], [0.948, 4.586, 5.244], [12.432, 9.541, 4.933], [4.879, 0.613, 10.768], [8.026, 12.411, 14.441], [3.373, 5.314, 12.601], [0.242, 0.786, 13.853], [1.858, 11.074, 8.814], [9.455, 9.546, 9.135], [5.34, 14.269, 1.725], [0.708, 4.989, 13.309], [11.432, 2.045, 7.642], [8.108, 6.536, 11.62], [3.757, 2.305, 13.854], [0.008, 2.116, 2.726], [7.317, 0.454, 12.376], [5.963, 3.046, 3.157], [12.602, 1.713, 4.884], [9.054, 1.106, 8.86], [1.617, 9.981, 3.407], [10.341, 6.206, 6.766], [2.534, 6.164, 3.58], [12.611, 11.238, 0.493], [9.31, 8.544, 5.703], [4.425, 10.086, 9.084], [5.364, 11.484, 4.313], [14.491, 7.753, 3.963], [13.504, 8.267, 11.299], [9.089, 1.704, 1.79], [2.46, 8.998, 6.771], [11.25, 4.904, 4.36], [11.037, 12.998, 3.322], [7.581, 12.276, 5.574], [3.696, 5.641, 7.92], [14.6, 12.023, 4.422], [8.898, 14.6, 4.101], [13.034, 4.15, 1.684], [10.616, 5.472, 10.851], [9.732, 3.79, 13.913], [12.491, 2.842, 13.784], [3.607, 7.745, 10.954], [5.919, 13.881, 8.529], [6.461, 2.738, 13.803], [9.734, 6.233, 0.562], [12.922, 8.634, 0.947], [7.668, 4.542, 6.082], [12.187, 10.745, 11.308], [6.769, 1.564, 7.313], [6.677, 4.422, 10.656], [0.284, 7.607, 7.812], [6.472, 5.963, 8.312], [12.061, 7.06, 13.353], [2.266, 13.29, 3.453]]}}, "notes_on_the_results": {"why_null": "Values of tauc_gap_ev that aren't known to be sound are left out. Values of youngs_modulus_gpa, bulk_modulus_gpa and shear_modulus_gpa that aren't known to be sound are left out."}, "run_times": ["melt and quench on a learned NEP in LAMMPS, and an anneal on PET-MAD-S 1.6, of which only 4 hot melts are used here, 6 runs (100 atoms): 698 to 1,174 s each on 4 vCPUs (AMD EPYC, Intel Xeon).", "r²SCAN+rVV10 dynamics in the DFT code, for one of a quench's four stages, 16 runs (100 atoms): 244 to 419 s each on one H100.", "r²SCAN+rVV10 relaxation, 4 runs (100 atoms): 109 to 456 s each on 8 vCPUs (AMD EPYC, Intel Xeon).", "r²SCAN optical spectrum and HSE06 levels in the DFT code, 4 runs (100 atoms): 103 to 309 s each on 16 vCPUs (AMD EPYC, Intel Xeon).", "r²SCAN+rVV10 elastic constants in the DFT code, with the ions' moves proposed by the learned potential PET-MAD-S 1.6, 4 runs (100 atoms): 338 to 370 s each on 16 vCPUs (AMD EPYC, Intel Xeon).", "r²SCAN response to a field in the DFT code, 2 runs (100 atoms): 18 to 21 s each on one H100.", "r²SCAN+rVV10 force constants in the DFT code, along moves proposed by the learned potential PET-MAD-S 1.6, 2 runs (100 atoms): 175 to 246 s each on 16 vCPUs (AMD EPYC, Intel Xeon)."]}